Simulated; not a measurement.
{"material": "AlN with Li on 2.08% of the cation sites and Hf on 4.17% of the cation sites, stress-free", "series": ["AlN with 1 Li on cation sites and 2 X on cation sites, in a cell of 48 formula units, stress-free: the element X changes", "AlN with n Li on cation sites and 2n Hf on cation sites, in a cell of 48 formula units, stress-free: the number n changes"], "method": "Plane-wave PAW DFT in our DFT code, with static nuclei, in a neutral periodic cell of 48 formula units, Al45Hf2LiN48. Structures were searched with the learned potential PET-MAD, which also proposed the steps, and relaxed on r²SCAN+rVV10's forces at the k-point (¼, ¼, ¼). Values in r²SCAN, PBEsol and LDA are each relaxed again in that functional, on its own lattice, and HSE06's are single points on the r²SCAN+rVV10 structures. Energies, gaps and charges are taken on four k-points that include Γ, after a search for lower electronic states, which also tries spin in the main method, and in the others if the gap is narrow. A gap is between the last filled and the first empty level there, a defect's included. The smooth cutoff is centred at 570 eV, or 510 eV in HSE06. The cell's size and c/a are free, and it keeps its hexagonal shape. The cations are in one fixed quasi-random arrangement. Coordinations are Hoppe's effective ones, with their weighted bond lengths. The dopants' and vacancies' sites aren't searched again in the reversed state, so it can differ in energy. Uniform reversal is a climbing elastic band on which the columns of atoms along c are held in step. The atoms are otherwise free. A barrier is its top over the starting state. That top wasn't tested for a second unstable direction, so a lower way may lie beside it. The polarisation is half the charge that a reversal moves along c, by Berry phases. Those phases, and the images' and the reversed state's energies, are at (¼, ¼, ¼). The steepest slope is the field along c at which the band's own path would run downhill throughout. Nothing is relaxed in a field, so it only estimates the intrinsic coercive field. Real films switch by nuclei and moving walls, at lower fields. The free path holds no atoms, and its barrier depends on the cell's size. It was searched with PET-MAD, on which its way between the saddles rests. The other methods have only the saddle that is highest in the main one.", "known_errors": ["The checks against measurements give mean differences, for r²SCAN+rVV10 unless another method is named. Our marks were set beforehand. A value's is in brackets, and changes between compositions or stresses have to be within 50% of their size, with 80% going the right way.", "The polarisation, against the remanent one of AlScN, AlBN, AlYN, AlGdN, GaScN and ZnMgO films: 7% off on 15 values (mark 10%); the changes are 37% off; 6 of 6 go the right way. This met our marks.", "The steepest slope of a uniform reversal's energy against its polarisation, in stress-free cells, against alloy films' coercive fields: 4.0 times as large on 9 values (mark 50%). This missed our marks. In clamped AlScN it's 6 times. Films switch by nuclei and moving walls.", "That slope's relative changes, against those of coercive fields: the changes are 39% off; 12 of 14 go the right way. This met our marks.", "Barriers have no measured values. Other dopants weren't checked, nor the effects of vacancies.", "VASP's r²SCAN+rVV10 differs by 1% on 6 barriers (of 228 meV per formula unit on average).", "In undoped crystals, on 24 barriers (of 409 meV per formula unit on average), the differences from the RPA are 3% for r²SCAN+rVV10, 4% for r²SCAN, 8% for PBEsol, 4% for LDA and 2% for HSE06.", "The free path is searched twice, the second time harder, and the lower sound one is kept. ", "Our DFT code warns that the Berry phases' mesh is coarse, but 2×2×4 k-points changed 7 polarisations by 0.2% at most.", "Another quasi-random arrangement of the dopants changed 12 uniform barriers by 4% on average, and 19 meV per formula unit at most."], "starting_state": {"r²SCAN+rVV10": {"a_A": 3.129, "c_A": 4.982, "c_over_a": 1.592, "mean_u": 0.3833, "least_and_most_buckling_of_a_column_A": [0.48, 0.61], "volume_per_cation_site_A3": 21.12, "by_element": {"Al": {"coordination": 4.0, "bond_A": 1.891, "bader_charge_e": 2.5}, "Hf": {"coordination": 4.0, "bond_A": 2.028, "bader_charge_e": 2.33}, "Li": {"coordination": 4.0, "bond_A": 2.031, "bader_charge_e": 0.87}, "N": {"coordination": 4.0, "bond_A": 1.898, "bader_charge_e": -2.46}}}, "gap_eV": {"r²SCAN+rVV10": 3.78, "HSE06": 4.61}}, "uniform_reversal": {"by the layered hexagonal structure": {"motion": "Each buckled layer flattens, and buckles the other way.", "barrier_meV_per_formula_unit": {"r²SCAN+rVV10": 181.7, "r²SCAN": 190.5, "PBEsol": 150.7, "LDA": 148.9, "HSE06": 178.8}, "polarisation_uC_per_cm2": {"r²SCAN+rVV10": 131.2, "r²SCAN": 131.1, "PBEsol": 130.0, "LDA": 132.1}, "steepest_slope_as_a_field_there_and_back_MV_per_cm": {"r²SCAN+rVV10": [25.5, 25.4], "r²SCAN": [26.4, 26.3], "PBEsol": [21.7, 21.6], "LDA": [22.0, 21.9]}, "reversed_state's_energy_meV_per_formula_unit": {"r²SCAN+rVV10": -2.0, "r²SCAN": -2.0, "PBEsol": -1.9, "LDA": -2.0}, "r²SCAN+rVV10": {"anions'_mean_travel_against_the_cations_A": 1.164, "effective_charge_of_an_anion_over_that_travel_e": -2.97, "images": {"charge_switched_uC_per_cm2": [0.0, 8.7, 21.0, 38.9, 64.0, 96.5, 130.4, 164.7, 197.5, 223.0, 241.3, 253.8, 262.5], "energy_meV_per_formula_unit": [0.0, 15.4, 55.6, 111.4, 162.1, 181.8, 175.8, 180.9, 161.6, 110.5, 53.8, 13.2, -2.0], "largest_force_left_eV_per_A": 0.08}}, "top": {"r²SCAN+rVV10": {"a_A": 3.285, "c_A": 4.276, "c_over_a": 1.302, "mean_u": 0.4708, "least_and_most_buckling_of_a_column_A": [0.1, 0.13], "volume_per_cation_site_A3": 19.99, "by_element": {"Al": {"coordination": 4.3, "bond_A": 1.929, "bader_charge_e": 2.52}, "Hf": {"coordination": 4.7, "bond_A": 2.063, "bader_charge_e": 2.36}, "Li": {"coordination": 4.3, "bond_A": 2.04, "bader_charge_e": 0.87}, "N": {"coordination": 4.3, "bond_A": 1.935, "bader_charge_e": -2.48}}}, "gap_eV": {"r²SCAN+rVV10": 3.58, "HSE06": 4.36}}}}, "lowest_free_path_found": {"search": "PET-MAD relaxed 10 paths, towards 1 reversed state. The one that was kept, by its r²SCAN+rVV10 top, began as the route by the layered hexagonal structure, taken by single columns. It has 20 high summits in PET-MAD, of which r²SCAN+rVV10 refined 1.", "barrier_meV_per_formula_unit": {"r²SCAN+rVV10": 80.5, "r²SCAN": 76.8, "PBEsol": 79.0, "LDA": 82.5, "HSE06": 77.2}, "r²SCAN+rVV10": {"barrier_eV_per_cell": 3.86, "barrier_over_the_lowest_uniform_one": 0.44, "columns_at_the_top": {"under a fifth of the way": 7, "on their way": 1, "over four fifths of the way": 16}}, "top": {"r²SCAN+rVV10": {"a_A": 3.135, "c_A": 5.064, "c_over_a": 1.615, "mean_u": 0.5442, "least_and_most_buckling_of_a_column_A": [-0.64, 0.67], "volume_per_cation_site_A3": 21.55, "by_element": {"Al": {"coordination": 3.9, "bond_A": 1.886, "bader_charge_e": 2.5}, "Hf": {"coordination": 4.0, "bond_A": 2.024, "bader_charge_e": 2.34}, "Li": {"coordination": 3.8, "bond_A": 2.033, "bader_charge_e": 0.87}, "N": {"coordination": 3.9, "bond_A": 1.892, "bader_charge_e": -2.46}}}, "gap_eV": {"r²SCAN+rVV10": 3.73, "HSE06": 4.47}}}, "changes": {"from": "AlN, stress-free", "the barrier to uniform reversal by the layered hexagonal structure, in meV per formula unit": {"r²SCAN+rVV10": -44.5, "r²SCAN": -44.3, "PBEsol": -43.8, "LDA": -45.2, "HSE06": -44.8, "methods_agree_on_the_sign": "yes"}, "the barrier on the lowest free path found, in meV per formula unit": {"r²SCAN+rVV10": -14.5, "r²SCAN": -14.6, "PBEsol": -13.5, "LDA": -13.5, "HSE06": -14.8, "methods_agree_on_the_sign": "yes"}, "the polarisation that reverses by the layered hexagonal structure, in μC/cm²": {"r²SCAN+rVV10": -3.8, "r²SCAN": -3.6, "PBEsol": -3.8, "LDA": -3.9, "methods_agree_on_the_sign": "yes"}}, "r²SCAN+rVV10_structure_at_the_top_by_the_layered_hexagonal_structure": {"cell_A": [[9.856, 0.0, 0.0], [0.0, 11.381, 0.0], [0.0, 0.0, 8.553]], "fractional_positions": {"Al": "0.9969 0.0016 0.9780; 0.1641 0.2524 0.9771; 0.0008 0.1668 0.2286; 0.1634 0.4175 0.2274; 0.9964 0.0001 0.4788; 0.1646 0.2543 0.4796; 0.0003 0.1668 0.7278; 0.1638 0.4194 0.7293; 0.9980 0.5012 0.9772; 0.1648 0.7460 0.9775; 0.9991 0.6661 0.2288; 0.1601 0.9127 0.2168; 0.9986 0.4999 0.4795; 0.1623 0.7458 0.4791; 0.9958 0.6678 0.7276; 0.1619 0.9144 0.7392; 0.3336 0.9981 0.9827; 0.5027 0.2489 0.9879; 0.3301 0.1700 0.2186; 0.5005 0.4169 0.2322; 0.5020 0.2489 0.4679; 0.3319 0.1663 0.7382; 0.3306 0.5026 0.9874; 0.5044 0.7446 0.9921; 0.3316 0.6701 0.2294; 0.5047 0.9144 0.2187; 0.3280 0.5033 0.4687; 0.5053 0.7457 0.4638; 0.3334 0.6724 0.7266; 0.5036 0.9117 0.7376; 0.6693 0.9995 0.9778; 0.8336 0.2509 0.9778; 0.6701 0.1650 0.2277; 0.8356 0.4136 0.2288; 0.6711 0.9994 0.4789; 0.8342 0.2498 0.4787; 0.6689 0.1627 0.7286; 0.8354 0.4168 0.7279; 0.6710 0.5060 0.9995; 0.8302 0.7485 0.9925; 0.8353 0.9173 0.2282; 0.6727 0.5046 0.4573; 0.8319 0.7497 0.4644; 0.6706 0.6706 0.7180; 0.8347 0.9136 0.7283", "Hf": "0.3324 0.9981 0.4723; 0.5025 0.4188 0.7223", "Li": "0.6686 0.6688 0.2363", "N": "0.0002 0.0032 0.2116; 0.1648 0.2517 0.2111; 0.0020 0.1668 0.4661; 0.1642 0.4176 0.4628; 0.0010 0.0007 0.7154; 0.1686 0.2514 0.7159; 0.0001 0.1679 0.9609; 0.1670 0.4182 0.9640; 0.9994 0.4994 0.2114; 0.1649 0.7479 0.2106; 0.0001 0.6632 0.4644; 0.1546 0.9099 0.4581; 0.9996 0.4998 0.7154; 0.1646 0.7515 0.7161; 0.9977 0.6660 0.9624; 0.1653 0.9161 0.9686; 0.3314 0.0009 0.2102; 0.5003 0.2482 0.2166; 0.3312 0.1765 0.4588; 0.4977 0.4167 0.4602; 0.3317 0.9986 0.7206; 0.5001 0.2386 0.7096; 0.3338 0.1674 0.9683; 0.4992 0.4171 0.9701; 0.3317 0.5004 0.2178; 0.4909 0.7535 0.2175; 0.3306 0.6684 0.4632; 0.5109 0.9138 0.4593; 0.3233 0.5072 0.7087; 0.4983 0.7512 0.7079; 0.3338 0.6661 0.9632; 0.5009 0.9157 0.9677; 0.6684 0.0008 0.2110; 0.8355 0.2474 0.2132; 0.6679 0.1658 0.4629; 0.8367 0.4140 0.4632; 0.6671 0.9979 0.7159; 0.8329 0.2490 0.7138; 0.6668 0.1671 0.9640; 0.8323 0.4165 0.9638; 0.6683 0.4890 0.2211; 0.8439 0.7560 0.2193; 0.6686 0.6664 0.4766; 0.8340 0.9196 0.4635; 0.6779 0.5028 0.7053; 0.8369 0.7529 0.7067; 0.6678 0.6661 0.9518; 0.8337 0.9164 0.9634"}}, "run_times": ["one route's r²SCAN+rVV10 relaxations and elastic bands in our DFT code, with starts and steps from PET-MAD (96 atoms): 516 s on 8 vCPUs (AMD EPYC 9755).", "a search for paths with PET-MAD, and its r²SCAN+rVV10 saddles in our DFT code, 2 runs (96 atoms): 2,354 to 4,446 s each on 16 vCPUs (Intel Xeon 6975P-C).", "r²SCAN+rVV10 single points in our DFT code, with a search for lower electronic states and Bader charges (96 atoms): 622 s on 8 vCPUs (AMD EPYC 9755).", "the phases, bands and saddle relaxed again in r²SCAN, in our DFT code, with steps from PET-MAD (96 atoms): 368 s on 8 vCPUs (AMD EPYC 9755).", "r²SCAN single points in our DFT code, with a search for lower electronic states (96 atoms): 243 s on 8 vCPUs (AMD EPYC 9755).", "the phases, bands and saddle relaxed again in PBEsol, in our DFT code, with steps from PET-MAD (96 atoms): 289 s on 8 vCPUs (AMD EPYC 9755).", "PBEsol single points in our DFT code, with a search for lower electronic states (96 atoms): 60 s on 8 vCPUs (AMD EPYC 9755).", "the phases, bands and saddle relaxed again in LDA, in our DFT code, with steps from PET-MAD (96 atoms): 250 s on 8 vCPUs (AMD EPYC 9755).", "LDA single points in our DFT code, with a search for lower electronic states (96 atoms): 48 s on 8 vCPUs (AMD EPYC 9755).", "HSE06 single points in our DFT code, with a search for lower electronic states (96 atoms): 33 s on one H100.", "r²SCAN+rVV10 single points in our DFT code, with a search for lower electronic states and Berry phases (96 atoms): 456 s on 8 vCPUs (Intel Xeon 6975P-C).", "r²SCAN single points in our DFT code, with a search for lower electronic states and Berry phases (96 atoms): 374 s on 8 vCPUs (AMD EPYC 9755).", "PBEsol single points in our DFT code, with a search for lower electronic states and Berry phases (96 atoms): 95 s on 8 vCPUs (AMD EPYC 9755).", "LDA single points in our DFT code, with a search for lower electronic states and Berry phases (96 atoms): 78 s on 8 vCPUs (AMD EPYC 9755)."]}